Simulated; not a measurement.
{"formula": "Zr6AuBi", "space_group": "Pm-3", "property": "surface energy and work function", "of": {"face": "(2 1 1)", "termination": "2 Zr, with Zr2AuBi at 0.57 Å beneath it as cut"}, "method": {"name": "r²SCAN on a slab", "program": "dft", "known_error": "In our r²SCAN tests, work functions were 0.2 eV too low on average and up to 0.7 (37 faces of 16 crystals), and five elements' mean surface energies within 21% of measurement; compounds' are untested."}, "notes": ["The surface stress is rough: in our test on one face of a metal, it went from 0.8 to 1.9 N/m with the mesh and the thickness.", "The cut breaks 26.1 Zr–Zr (2.71 to 3.43 Å), 10.4 Zr–Au (3.11 Å) and 10.4 Zr–Bi (3.15 Å) bonds per nm², for the two new faces together.", "The slab is bare and stoichiometric. A learned potential (PET-OMat) chose its cut and starting positions, from which r²SCAN relaxed it. A reconstruction may have been missed, and no other thickness was tried.", "The values leave out spin–orbit coupling."], "structure": {"cell": {"a": 5.597}, "sites": [["Zr", "6f", 0.242, 0, 0.5], ["Au", "1a", 0, 0, 0], ["Bi", "1b", 0.5, 0.5, 0.5]], "relaxed_in": "r²SCAN", "starting_structure": "a calculated one from the Alexandria database", "slab": {"atoms": 40, "thickness_A": 11.4, "surface_cell": {"a": 7.92, "b": 9.69, "gamma": 90.0}}}, "values": {"surface_energy_J_per_m2": 1.58, "work_function_eV": 3.56, "tensile_surface_stress_averaged_over_directions_N_per_m": 1.8, "outer_atoms_move_out_from_slab_middle_A": {"Zr": -0.26}}, "ground_state": {"method": "r²SCAN", "program": "dft", "energy_above_hull_meV_per_atom": 18, "magnetic_order": "none"}, "run_times": {"this_property": ["The learned potential PET-OMat, first guess at the structure, which DFT may not use (8 atoms): 8 s on 4 vCPUs (AMD EPYC).", "The learned potential PET-OMat, screening and relaxations of candidate slabs, 3 runs (at most 112 atoms): from 36 s (1 face) to 2.9 min (9 faces) on 16 vCPUs, summing to 4.2 min.", "r²SCAN relaxation in a fixed cell, 6 runs (cell with vacuum): from 72 s (48 atoms, 28 k-points, 7 steps) to 3.3 min (48 atoms, 20 k-points, 6 steps) on 16 vCPUs, summing to 13 min.", "r²SCAN single point, 9 runs: from 45 s (16 atoms, 600 k-points) to 3.8 min (48 atoms, 35 k-points, cell with vacuum) on 16 vCPUs (Intel Xeon), summing to 17 min.", "r²SCAN single point, 3 runs (8 atoms): from 70 s (1,200 k-points) to 2.9 min (1,218 k-points) on 4 vCPUs (Intel Xeon), summing to 5.7 min.", "Together these used 9.5 vCPU-hours.", "These runs were for 6 cuts of its faces together."]}}